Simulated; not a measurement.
{"material": "amorphous Ga₀.₇Nb₀.₃O₁.₈ on Si", "family": "amorphous insulators on silicon, germanium and other cubic channels", "design": {"channel": "Si", "host": "Ga", "guest": "Nb", "share": 0.3, "nitrogen": 0}, "what": "one periodic stack of amorphous Ga₀.₇Nb₀.₃O₁.₈ and Si(001), with two interfaces", "formula": "Ga31Nb13O95Si88", "method": "A stack is periodic, with two abrupt interfaces on Si(001), and has no native oxide, interlayer, hydrogen or fixed charge. The insulator has just enough extra anions to take the electrons of the faces' cut bonds. The insulator was melted and quenched between the faces by the learned potential PET-MAD, with every mass set to 25 u, under restraints that keep the channel whole, its back bonds free of anions, the anions apart and the film unpolarised. Then r²SCAN relaxed it for up to about eight steps at one k-point, with the channel's inner planes held, and lined up the two sides by the potentials at their atoms. The insulator's edges are medians over 6 cells of the glass alone, which PET-MAD quenched and r²SCAN relaxed. They are from PBE0 with 1/ε∞ of exact exchange, in one snapshot of PET-MAD's zero-point and 300 K vibrations. The channel's edges are HSE06's at r²SCAN's lattice, with the valence edge raised as spin–orbit coupling raises r²SCAN's. The code is our DFT code, but for the channel's lattice and spin–orbit shift and the glass's ε∞, which are VASP's.", "check_against_measurements": {"summary": "This method failed its check, against internal photoemission from one group on 12 channels and photoemission from seven groups on silicon. Between channels, a change in the insulator's conduction edge over the channel's valence edge was 0.68 eV off (root mean square), where 0.5 was allowed and predicting no change gives 0.70. A change of insulator was 0.69 eV off for electrons, against 0.64, and 0.87 for holes, against 0.92. Without silica, both were about twice as far off as predicting no change. Against internal photoemission, the conduction edges of insulators other than silica lay 0.5 eV too low on silicon, on average, and 0.5 eV too high on germanium. Barriers for holes were 0.7 eV too high on average, and Al₂O₃'s and HfO₂'s on silicon 0.9 to 2.3 eV too high. Nine of the alloy channels weren't compared, SiGe among them. The channel's gap, which the barrier for electrons subtracts, is unchecked, as are the density, the permittivity and the bonds.", "properties": {}}, "caveats": ["The potential feels no long-range field, and it sets where the ions near the interface end up, and so the interface's dipole. Melting eight pairs again in r²SCAN moved their mean barriers by up to 0.7 eV, and the standard errors leave that out.", "A stack has a gap if r²SCAN gives it over 0.3 eV at its one k-point. The others are averaged in, and the mean is unsound if they are the majority.", "By our own rule, a cell is partly crystallised if its cations' strongest Bragg peak is over half a perfect crystal's. Glassy ones have 0.15 to 0.4 of it, and some lie between.", "The hybrid's gaps of these glasses can miss those of real films by about 2 eV either way. Silica's is 9.9 eV against a measured 8.9 (Afanas'ev and Stesmans, 2000)."], "this_stack": {"electron_barrier_ev": null, "hole_barrier_ev": null, "r2scan_gap_at_one_k_point_ev": 0.227}, "mean_of_all_stacks": {"electron_barrier_ev": null, "hole_barrier_ev": null, "percent_with_a_gap": 30.0}, "partly_crystallised": false, "strongest_bragg_peak_of_the_cations": 0.248, "mean_atom_of_the_channel_faces": {"bonds_to_insulator_anions": 2.0, "bonds_to_insulator_cations": 0.0, "bonds_along_the_face": 0.0, "share_with_under_four_bonds": 0.0}, "largest_force_left_ev_angstrom": 0.044, "quench_ps": 14.1, "structure_from_learned_potential": {"lattice_angstrom": [[10.88, 0.0, 0.0], [0.0, 10.88, 0.0], [0.0, 0.0, 31.961]], "sites_fractional": [["Si", 0.9721, 0.9923, 0.4295], ["Si", 0.2803, 0.273, 0.4235], ["Si", 0.0264, 0.507, 0.4259], ["Si", 0.2249, 0.7208, 0.4299], ["Si", 0.5175, 0.0233, 0.4216], ["Si", 0.7164, 0.2358, 0.427], ["Si", 0.4825, 0.4833, 0.4278], ["Si", 0.7718, 0.7747, 0.4292], ["Si", 0.1341, 0.3768, 0.3812], ["Si", 0.3802, 0.1314, 0.3796], ["Si", 0.1254, 0.8807, 0.3896], ["Si", 0.3743, 0.6262, 0.3856], ["Si", 0.621, 0.3793, 0.3828], ["Si", 0.869, 0.1316, 0.3852], ["Si", 0.6315, 0.8771, 0.3835], ["Si", 0.8777, 0.6247, 0.3873], ["Si", 0.0007, 0.2509, 0.3419], ["Si", 0.2492, 0.9997, 0.3423], ["Si", 0.0019, 0.7524, 0.3434], ["Si", 0.2542, 0.5043, 0.3397], ["Si", 0.5036, 0.2547, 0.3384], ["Si", 0.7525, 0.0027, 0.3404], ["Si", 0.5011, 0.7517, 0.3424], ["Si", 0.7528, 0.5033, 0.3423], ["Si", 0.125, 0.125, 0.2979], ["Si", 0.375, 0.375, 0.2979], ["Si", 0.125, 0.625, 0.2979], ["Si", 0.375, 0.875, 0.2979], ["Si", 0.625, 0.125, 0.2979], ["Si", 0.875, 0.375, 0.2979], ["Si", 0.625, 0.625, 0.2979], ["Si", 0.875, 0.875, 0.2979], ["Si", 0.0, 0.0, 0.2553], ["Si", 0.25, 0.25, 0.2553], ["Si", 0.0, 0.5, 0.2553], ["Si", 0.25, 0.75, 0.2553], ["Si", 0.5, 0.0, 0.2553], ["Si", 0.75, 0.25, 0.2553], ["Si", 0.5, 0.5, 0.2553], ["Si", 0.75, 0.75, 0.2553], ["Si", 0.125, 0.375, 0.2128], ["Si", 0.375, 0.125, 0.2128], ["Si", 0.125, 0.875, 0.2128], ["Si", 0.375, 0.625, 0.2128], ["Si", 0.625, 0.375, 0.2128], ["Si", 0.875, 0.125, 0.2128], ["Si", 0.625, 0.875, 0.2128], ["Si", 0.875, 0.625, 0.2128], ["Si", 0.0, 0.25, 0.1702], ["Si", 0.25, 0.0, 0.1702], ["Si", 0.0, 0.75, 0.1702], ["Si", 0.25, 0.5, 0.1702], ["Si", 0.5, 0.25, 0.1702], ["Si", 0.75, 0.0, 0.1702], ["Si", 0.5, 0.75, 0.1702], ["Si", 0.75, 0.5, 0.1702], ["Si", 0.125, 0.125, 0.1276], ["Si", 0.375, 0.375, 0.1276], ["Si", 0.125, 0.625, 0.1276], ["Si", 0.375, 0.875, 0.1276], ["Si", 0.625, 0.125, 0.1276], ["Si", 0.875, 0.375, 0.1276], ["Si", 0.625, 0.625, 0.1276], ["Si", 0.875, 0.875, 0.1276], ["Si", 0.0071, 0.9927, 0.0883], ["Si", 0.2536, 0.2483, 0.0858], ["Si", 0.0021, 0.4953, 0.0843], ["Si", 0.2569, 0.7429, 0.0835], ["Si", 0.5031, 0.9953, 0.0825], ["Si", 0.7504, 0.2489, 0.0839], ["Si", 0.5032, 0.4959, 0.0833], ["Si", 0.7425, 0.7521, 0.0844], ["Si", 0.1299, 0.3681, 0.0419], ["Si", 0.3768, 0.1242, 0.0424], ["Si", 0.1328, 0.8748, 0.0443], ["Si", 0.373, 0.61, 0.038], ["Si", 0.6301, 0.3739, 0.0385], ["Si", 0.8778, 0.1098, 0.0477], ["Si", 0.6207, 0.8701, 0.0352], ["Si", 0.8628, 0.6152, 0.0458], ["Si", 0.0159, 0.2168, 0.007], ["Si", 0.2296, 0.0242, 0.0], ["Si", 0.9836, 0.7551, 0.0119], ["Si", 0.2733, 0.4556, 0.9935], ["Si", 0.4902, 0.2576, 0.9981], ["Si", 0.7909, 0.9692, 0.9997], ["Si", 0.5091, 0.7156, 0.9929], ["Si", 0.7318, 0.5217, 0.9935], ["Ga", 0.8801, 0.0846, 0.5214], ["O", 0.6406, 0.9287, 0.5984], ["O", 0.4068, 0.1759, 0.8995], ["O", 0.0816, 0.7934, 0.8222], ["O", 0.3519, 0.78, 0.7995], ["O", 0.7462, 0.2517, 0.8999], ["O", 0.7517, 0.1661, 0.7908], ["O", 0.6573, 0.0048, 0.8852], ["Ga", 0.1962, 0.6659, 0.527], ["O", 0.7191, 0.8318, 0.6776], ["Nb", 0.4138, 0.5844, 0.8174], ["O", 0.3704, 0.9239, 0.8714], ["O", 0.6205, 0.3698, 0.6292], ["O", 0.9642, 0.8897, 0.6893], ["O", 0.2619, 0.7775, 0.5656], ["Ga", 0.3839, 0.9517, 0.8096], ["O", 0.8949, 0.1886, 0.6228], ["O", 0.2258, 0.9774, 0.7804], ["O", 0.5406, 0.5464, 0.4682], ["O", 0.0386, 0.579, 0.8871], ["O", 0.2179, 0.4946, 0.9483], ["O", 0.327, 0.5267, 0.7723], ["Nb", 0.8616, 0.2315, 0.6768], ["Nb", 0.7204, 0.4908, 0.6723], ["O", 0.9256, 0.272, 0.9733], ["Ga", 0.0391, 0.713, 0.9223], ["O", 0.3789, 0.3778, 0.4399], ["O", 0.2346, 0.8588, 0.6892], ["O", 0.5638, 0.1929, 0.9593], ["O", 0.8327, 0.5391, 0.517], ["Ga", 0.0656, 0.9059, 0.8677], ["O", 0.2259, 0.982, 0.5213], ["Ga", 0.8754, 0.373, 0.5014], ["O", 0.2946, 0.981, 0.9571], ["O", 0.7104, 0.3172, 0.7001], ["O", 0.4856, 0.6954, 0.8664], ["O", 0.9566, 0.5517, 0.5915], ["O", 0.6167, 0.1266, 0.4381], ["O", 0.5044, 0.7326, 0.7128], ["O", 0.0078, 0.2248, 0.7026], ["Ga", 0.8133, 0.9547, 0.9029], ["O", 0.0533, 0.1859, 0.8074], ["O", 0.5137, 0.7206, 0.6227], ["O", 0.4422, 0.437, 0.843], ["O", 0.7828, 0.0262, 0.9529], ["O", 0.7516, 0.9884, 0.5139], ["O", 0.3008, 0.6134, 0.6568], ["O", 0.7946, 0.4811, 0.9497], ["O", 0.051, 0.6642, 0.6576], ["O", 0.0728, 0.4982, 0.8016], ["Ga", 0.8617, 0.3416, 0.9279], ["Ga", 0.0983, 0.219, 0.8632], ["O", 0.4288, 0.7462, 0.9492], ["O", 0.0098, 0.0351, 0.5578], ["O", 0.5768, 0.6199, 0.7914], ["Ga", 0.5409, 0.0588, 0.6133], ["O", 0.9916, 0.4181, 0.4641], ["O", 0.004, 0.3291, 0.8946], ["Ga", 0.4103, 0.8137, 0.5909], ["O", 0.552, 0.1741, 0.5717], ["Nb", 0.8156, 0.9237, 0.7139], ["Ga", 0.1927, 0.6897, 0.6896], ["Nb", 0.2403, 0.9978, 0.6577], ["O", 0.8793, 0.8777, 0.4403], ["O", 0.1208, 0.6175, 0.4427], ["O", 0.7107, 0.7281, 0.4721], ["Ga", 0.1223, 0.901, 0.5603], ["Ga", 0.1483, 0.1287, 0.5047], ["O", 0.9076, 0.246, 0.538], ["O", 0.5301, 0.9918, 0.788], ["O", 0.1274, 0.4528, 0.6975], ["O", 0.1177, 0.907, 0.6191], ["Ga", 0.4568, 0.6284, 0.6697], ["Ga", 0.6852, 0.7745, 0.6229], ["Nb", 0.8992, 0.0962, 0.8031], ["Ga", 0.1967, 0.8086, 0.7766], ["O", 0.1261, 0.3732, 0.6222], ["O", 0.1732, 0.8056, 0.9026], ["Ga", 0.0319, 0.4989, 0.6457], ["O", 0.6169, 0.4541, 0.5413], ["O", 0.5393, 0.141, 0.6632], ["Nb", 0.5255, 0.2886, 0.6921], ["Ga", 0.3004, 0.0481, 0.9056], ["O", 0.1431, 0.0605, 0.881], ["Ga", 0.1675, 0.4802, 0.7558], ["O", 0.865, 0.7913, 0.6023], ["O", 0.3835, 0.3559, 0.9827], ["O", 0.7256, 0.6071, 0.6321], ["O", 0.5148, 0.2427, 0.7466], ["O", 0.0375, 0.753, 0.5374], ["O", 0.7055, 0.7163, 0.5522], ["Ga", 0.1377, 0.4438, 0.9021], ["Nb", 0.6375, 0.703, 0.7462], ["O", 0.3548, 0.3168, 0.6731], ["Nb", 0.6037, 0.1608, 0.9002], ["O", 0.2503, 0.107, 0.7035], ["O", 0.2707, 0.7512, 0.4801], ["O", 0.1521, 0.1467, 0.6357], ["Ga", 0.5765, 0.149, 0.7916], ["O", 0.5594, 0.2197, 0.8444], ["O", 0.3353, 0.1573, 0.8138], ["O", 0.441, 0.9579, 0.4583], ["O", 0.6231, 0.6224, 0.9811], ["O", 0.7491, 0.5921, 0.7199], ["O", 0.384, 0.9701, 0.6206], ["Nb", 0.3578, 0.7578, 0.8947], ["Ga", 0.6564, 0.8824, 0.5403], ["Nb", 0.5447, 0.3474, 0.5777], ["O", 0.1568, 0.2357, 0.5509], ["O", 0.1498, 0.6784, 0.744], ["O", 0.0463, 0.6736, 0.9755], ["O", 0.9285, 0.9864, 0.763], ["O", 0.2702, 0.6216, 0.8592], ["O", 0.9087, 0.0173, 0.8558], ["Ga", 0.2154, 0.3877, 0.5708], ["O", 0.887, 0.8549, 0.9919], ["Ga", 0.2168, 0.1493, 0.7731], ["O", 0.1201, 0.1226, 0.9869], ["Nb", 0.8921, 0.6627, 0.5578], ["O", 0.7559, 0.2997, 0.4701], ["Ga", 0.036, 0.1841, 0.5896], ["Nb", 0.1889, 0.2834, 0.6827], ["Ga", 0.6626, 0.591, 0.5053], ["O", 0.483, 0.8577, 0.5389], ["O", 0.7802, 0.0844, 0.6982], ["O", 0.8849, 0.4202, 0.6632], ["Ga", 0.1048, 0.6251, 0.8352], ["Ga", 0.3846, 0.2779, 0.8511], ["O", 0.2237, 0.3314, 0.8688], ["O", 0.227, 0.1983, 0.4624], ["O", 0.9331, 0.8334, 0.9003], ["O", 0.0012, 0.0639, 0.4756], ["Ga", 0.9895, 0.8113, 0.6401], ["O", 0.7389, 0.8363, 0.7611], ["O", 0.3805, 0.3855, 0.5812], ["O", 0.2054, 0.298, 0.7455], ["O", 0.5403, 0.4867, 0.6899], ["Ga", 0.3591, 0.8927, 0.5006], ["O", 0.1763, 0.509, 0.5354]]}, "structure_after_r2scan": {"lattice_angstrom": [[10.88, 0.0, 0.0], [0.0, 10.88, 0.0], [0.0, 0.0, 31.961]], "sites_fractional": [["Si", 0.9717, 0.9928, 0.4275], ["Si", 0.2832, 0.2786, 0.4229], ["Si", 0.0248, 0.5092, 0.4254], ["Si", 0.2217, 0.7212, 0.4273], ["Si", 0.5162, 0.0277, 0.4194], ["Si", 0.7168, 0.2344, 0.4253], ["Si", 0.4836, 0.4865, 0.4251], ["Si", 0.7666, 0.7839, 0.4302], ["Si", 0.1329, 0.3783, 0.3816], ["Si", 0.3777, 0.1349, 0.379], ["Si", 0.1246, 0.8821, 0.3887], ["Si", 0.3727, 0.6276, 0.3844], ["Si", 0.6222, 0.3797, 0.3823], ["Si", 0.8688, 0.1316, 0.3842], ["Si", 0.629, 0.8796, 0.3831], ["Si", 0.8717, 0.6267, 0.3895], ["Si", 0.0015, 0.2514, 0.3414], ["Si", 0.2494, 0.0007, 0.3416], ["Si", 0.9989, 0.7513, 0.3437], ["Si", 0.2532, 0.5034, 0.3391], ["Si", 0.504, 0.2551, 0.3379], ["Si", 0.7523, 0.0023, 0.3397], ["Si", 0.501, 0.752, 0.3417], ["Si", 0.7529, 0.5042, 0.342], ["Si", 0.125, 0.125, 0.2979], ["Si", 0.375, 0.375, 0.2979], ["Si", 0.125, 0.625, 0.2979], ["Si", 0.375, 0.875, 0.2979], ["Si", 0.625, 0.125, 0.2979], ["Si", 0.875, 0.375, 0.2979], ["Si", 0.625, 0.625, 0.2979], ["Si", 0.875, 0.875, 0.2979], ["Si", 0.0, 0.0, 0.2553], ["Si", 0.25, 0.25, 0.2553], ["Si", 0.0, 0.5, 0.2553], ["Si", 0.25, 0.75, 0.2553], ["Si", 0.5, 0.0, 0.2553], ["Si", 0.75, 0.25, 0.2553], ["Si", 0.5, 0.5, 0.2553], ["Si", 0.75, 0.75, 0.2553], ["Si", 0.125, 0.375, 0.2128], ["Si", 0.375, 0.125, 0.2128], ["Si", 0.125, 0.875, 0.2128], ["Si", 0.375, 0.625, 0.2128], ["Si", 0.625, 0.375, 0.2128], ["Si", 0.875, 0.125, 0.2128], ["Si", 0.625, 0.875, 0.2128], ["Si", 0.875, 0.625, 0.2128], ["Si", 0.0, 0.25, 0.1702], ["Si", 0.25, 0.0, 0.1702], ["Si", 0.0, 0.75, 0.1702], ["Si", 0.25, 0.5, 0.1702], ["Si", 0.5, 0.25, 0.1702], ["Si", 0.75, 0.0, 0.1702], ["Si", 0.5, 0.75, 0.1702], ["Si", 0.75, 0.5, 0.1702], ["Si", 0.125, 0.125, 0.1276], ["Si", 0.375, 0.375, 0.1276], ["Si", 0.125, 0.625, 0.1276], ["Si", 0.375, 0.875, 0.1276], ["Si", 0.625, 0.125, 0.1276], ["Si", 0.875, 0.375, 0.1276], ["Si", 0.625, 0.625, 0.1276], ["Si", 0.875, 0.875, 0.1276], ["Si", 0.0055, 0.9946, 0.0877], ["Si", 0.2518, 0.2497, 0.0857], ["Si", 0.0003, 0.497, 0.0846], ["Si", 0.2549, 0.745, 0.0836], ["Si", 0.5018, 0.9971, 0.0828], ["Si", 0.7497, 0.25, 0.084], ["Si", 0.5011, 0.4977, 0.0832], ["Si", 0.7414, 0.7533, 0.0845], ["Si", 0.1265, 0.3698, 0.042], ["Si", 0.3754, 0.1255, 0.0424], ["Si", 0.1319, 0.8762, 0.0436], ["Si", 0.3691, 0.6127, 0.0378], ["Si", 0.6285, 0.3755, 0.0386], ["Si", 0.876, 0.1127, 0.0469], ["Si", 0.6186, 0.8726, 0.0351], ["Si", 0.862, 0.6175, 0.0457], ["Si", 0.0162, 0.218, 0.0066], ["Si", 0.2295, 0.0259, 0.0], ["Si", 0.981, 0.7586, 0.0118], ["Si", 0.2687, 0.4586, 0.9945], ["Si", 0.485, 0.2622, 0.9991], ["Si", 0.7881, 0.9712, 0.0], ["Si", 0.5066, 0.7183, 0.994], ["Si", 0.728, 0.5258, 0.995], ["Ga", 0.8773, 0.0862, 0.5173], ["O", 0.6341, 0.929, 0.591], ["O", 0.397, 0.1855, 0.8989], ["O", 0.078, 0.8032, 0.8214], ["O", 0.3466, 0.7892, 0.796], ["O", 0.7367, 0.2589, 0.9007], ["O", 0.7432, 0.1761, 0.7895], ["O", 0.6482, 0.0136, 0.8851], ["Ga", 0.1934, 0.6674, 0.5231], ["O", 0.7175, 0.8425, 0.6709], ["Nb", 0.4059, 0.5977, 0.817], ["O", 0.3605, 0.9332, 0.8702], ["O", 0.6148, 0.3763, 0.6262], ["O", 0.9602, 0.8969, 0.6867], ["O", 0.2585, 0.7773, 0.5631], ["Ga", 0.3795, 0.957, 0.8089], ["O", 0.8894, 0.1925, 0.6198], ["O", 0.2225, 0.9893, 0.7794], ["O", 0.5478, 0.5549, 0.4642], ["O", 0.0347, 0.5888, 0.8866], ["O", 0.2106, 0.4959, 0.9491], ["O", 0.3187, 0.5375, 0.7721], ["Nb", 0.8576, 0.2354, 0.6735], ["Nb", 0.7173, 0.4948, 0.6695], ["O", 0.9348, 0.2731, 0.97], ["Ga", 0.0301, 0.7238, 0.9218], ["O", 0.3817, 0.3827, 0.4402], ["O", 0.235, 0.8689, 0.6854], ["O", 0.5543, 0.1964, 0.959], ["O", 0.8305, 0.5434, 0.5141], ["Ga", 0.0608, 0.9151, 0.8671], ["O", 0.2244, 0.985, 0.5193], ["Ga", 0.8753, 0.3731, 0.4992], ["O", 0.2929, 0.9843, 0.9559], ["O", 0.7061, 0.3209, 0.6962], ["O", 0.4771, 0.7107, 0.8655], ["O", 0.9561, 0.5547, 0.5899], ["O", 0.6146, 0.1292, 0.4373], ["O", 0.5026, 0.7341, 0.7096], ["O", 0.0045, 0.2279, 0.6987], ["Ga", 0.8061, 0.9668, 0.9022], ["O", 0.0464, 0.1943, 0.8057], ["O", 0.5087, 0.7231, 0.6194], ["O", 0.4316, 0.4515, 0.8433], ["O", 0.7765, 0.0304, 0.9533], ["O", 0.7428, 0.9994, 0.5114], ["O", 0.2953, 0.6149, 0.6571], ["O", 0.7916, 0.4847, 0.9512], ["O", 0.0477, 0.6721, 0.6566], ["O", 0.0695, 0.5101, 0.7998], ["Ga", 0.8544, 0.3457, 0.9287], ["Ga", 0.0874, 0.2288, 0.8621], ["O", 0.4274, 0.7518, 0.9495], ["O", 0.003, 0.0325, 0.5554], ["O", 0.5696, 0.6303, 0.7909], ["Ga", 0.5411, 0.06, 0.6075], ["O", 0.9953, 0.42, 0.4644], ["O", 0.9908, 0.3392, 0.8919], ["Ga", 0.4098, 0.8164, 0.5858], ["O", 0.547, 0.18, 0.5676], ["Nb", 0.8084, 0.9281, 0.7097], ["Ga", 0.1905, 0.7023, 0.6878], ["Nb", 0.2401, 0.0055, 0.6525], ["O", 0.8785, 0.8814, 0.4419], ["O", 0.119, 0.6195, 0.4433], ["O", 0.7017, 0.7521, 0.4763], ["Ga", 0.1196, 0.9018, 0.5569], ["Ga", 0.1487, 0.1325, 0.5019], ["O", 0.9078, 0.2465, 0.5367], ["O", 0.524, 0.0047, 0.7887], ["O", 0.1211, 0.4574, 0.6962], ["O", 0.1158, 0.9115, 0.6159], ["Ga", 0.4537, 0.631, 0.6659], ["Ga", 0.682, 0.7794, 0.616], ["Nb", 0.8899, 0.1053, 0.8011], ["Ga", 0.1894, 0.8204, 0.7752], ["O", 0.1273, 0.3814, 0.6219], ["O", 0.1663, 0.8155, 0.9025], ["Ga", 0.0306, 0.5069, 0.6445], ["O", 0.6136, 0.4577, 0.5386], ["O", 0.5363, 0.146, 0.6578], ["Nb", 0.522, 0.2912, 0.688], ["Ga", 0.2918, 0.0574, 0.9055], ["O", 0.1355, 0.0701, 0.8796], ["Ga", 0.1623, 0.4885, 0.7537], ["O", 0.8663, 0.794, 0.5991], ["O", 0.38, 0.3608, 0.9829], ["O", 0.7225, 0.614, 0.6308], ["O", 0.5124, 0.2464, 0.7426], ["O", 0.0359, 0.7541, 0.5343], ["O", 0.7038, 0.7146, 0.5527], ["Ga", 0.1248, 0.449, 0.9038], ["Nb", 0.6318, 0.7032, 0.744], ["O", 0.3511, 0.3242, 0.6704], ["Nb", 0.5942, 0.1692, 0.9004], ["O", 0.25, 0.1143, 0.6979], ["O", 0.2695, 0.7536, 0.4776], ["O", 0.1468, 0.1522, 0.6314], ["Ga", 0.5667, 0.1633, 0.7917], ["O", 0.5509, 0.2344, 0.8442], ["O", 0.3303, 0.1761, 0.8123], ["O", 0.4426, 0.9628, 0.4571], ["O", 0.6195, 0.6251, 0.9811], ["O", 0.7437, 0.5926, 0.7183], ["O", 0.3824, 0.9745, 0.6149], ["Nb", 0.3515, 0.7689, 0.896], ["Ga", 0.655, 0.8718, 0.5285], ["Nb", 0.5395, 0.3513, 0.5745], ["O", 0.1539, 0.2371, 0.5493], ["O", 0.1436, 0.6924, 0.7418], ["O", 0.0413, 0.6786, 0.974], ["O", 0.9156, 0.9918, 0.7618], ["O", 0.2648, 0.6367, 0.8581], ["O", 0.8983, 0.0316, 0.8544], ["Ga", 0.2109, 0.3893, 0.5688], ["O", 0.8851, 0.8583, 0.9909], ["Ga", 0.2088, 0.1612, 0.7738], ["O", 0.1212, 0.1245, 0.9864], ["Nb", 0.8918, 0.6639, 0.5555], ["O", 0.7596, 0.2912, 0.4698], ["Ga", 0.0271, 0.1831, 0.5849], ["Nb", 0.1853, 0.2882, 0.6792], ["Ga", 0.6611, 0.5937, 0.5035], ["O", 0.4805, 0.8491, 0.5334], ["O", 0.7754, 0.0907, 0.6954], ["O", 0.8822, 0.4254, 0.6609], ["Ga", 0.1003, 0.6337, 0.835], ["Ga", 0.376, 0.2914, 0.8519], ["O", 0.2129, 0.3408, 0.8689], ["O", 0.2369, 0.2041, 0.4631], ["O", 0.9273, 0.8453, 0.8984], ["O", 0.0025, 0.069, 0.4732], ["Ga", 0.9872, 0.8183, 0.6375], ["O", 0.7284, 0.8403, 0.7561], ["O", 0.3762, 0.3899, 0.579], ["O", 0.1996, 0.303, 0.7424], ["O", 0.5369, 0.4905, 0.6872], ["Ga", 0.3552, 0.8953, 0.4968], ["O", 0.1715, 0.5123, 0.5344]]}, "definitions": "The barrier for holes is the channel's valence edge less the insulator's, and that for electrons is the insulator's conduction edge less the channel's. By our own rule, the glass's valence edge passes over one filled level for every 20 anions, which in oxides usually puts it 0.2 to 0.7 eV under the highest, and with nitrogen can put it further. Its conduction edge passes over up to as many empty levels that are spread over fewer than ten atoms.", "notes_on_the_results": {"why_null": "Most of this design's stacks have no gap, so charge can cross their interfaces and pin the line-up. The mean barriers are left null, as are those of each stack with no gap."}, "run_times": ["r²SCAN and HSE06 on the channel's crystal in our DFT code (8 atoms): 26 s on 16 vCPUs (Intel Xeon).", "melt, quench and vibrations of the glass with PET-MAD, 6 runs (112 atoms): 2,828 to 3,188 s each on 4 vCPUs (AMD EPYC).", "r²SCAN relaxation of the glass in our DFT code, 6 runs (112 atoms): 239 to 652 s each on 16 vCPUs (AMD EPYC).", "levels of the glass in our DFT code, once with HSE06 and twice with dielectric-dependent PBE0, 6 runs (112 atoms): 345 to 724 s each on 16 vCPUs (AMD EPYC, Intel Xeon).", "melt and quench of the insulator on the channel with PET-MAD, 10 runs (227 atoms): 725 to 1,385 s each on 16 vCPUs (AMD EPYC, Intel Xeon).", "r²SCAN relaxation of the stack in our DFT code, 10 runs (227 atoms): 119 to 285 s each on 16 vCPUs (AMD EPYC, Intel Xeon)."]}